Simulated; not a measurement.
{"formula": "C28H28Cu2I2N6S2", "space_group": "P-1", "property": "band gap", "method": {"name": "HSE06, without phonons or spin–orbit coupling, but for the values that name the coupling", "program": "dft", "known_error": "In our tests on 80 compounds of Cu or Ag, HSE06 missed the measured gap by 0.35 eV on average, and was usually too narrow."}, "notes": ["The change that spin–orbit coupling makes to the gap is from HSE06 made self-consistent with it.", "Coordinates of k are in the reciprocal axes of the conventional cell.", "The remaining notes are on the crystal's structure and ground state.", "r²SCAN binds monovalent Cu in halides too weakly against divalent Cu and the metal, by 0.3 to 0.5 eV for each Cu atom in our tests against measurement. So it makes the real CuCl, CuBr and CuI unstable, and halides with less Cu too stable."], "values": {"band_gap_eV": 2.5, "gap_type": "direct", "valence_top_at": "zone-boundary point k = (0, 0.5, 0)", "conduction_bottom_at": "zone-boundary point k = (0, 0.5, 0)", "least_direct_gap_eV": 2.5, "band_gap_with_spin_orbit_eV": 2.44, "least_direct_gap_with_spin_orbit_eV": 2.44}, "structure": {"cell": {"a": 7.71, "b": 9.635, "c": 11.498, "alpha": 109.51, "beta": 90.87, "gamma": 111.28}, "sites": [["N", "2i", 0.0986, 0.2849, 0.086], ["N", "2i", 0.1796, 0.4381, 0.3048], ["N", "2i", 0.2844, 0.7036, 0.5712], ["H", "2i", -0.0143, 0.8523, 0.1371], ["H", "2i", 0.0202, 0.5686, 0.3807], ["H", "2i", 0.0047, 0.8686, 0.6662], ["H", "2i", 0.1841, 0.5157, 0.8157], ["H", "2i", 0.1656, 0.949, 0.3494], ["H", "2i", 0.204, 0.9635, 0.7876], ["H", "2i", 0.2115, 0.0223, 0.6557], ["H", "2i", 0.2064, 0.0304, 0.0316], ["H", "2i", 0.318, 0.5798, 0.9895], ["H", "2i", 0.3727, 0.1881, -0.0045], ["H", "2i", 0.3652, 0.8467, 0.8978], ["H", "2i", 0.4193, 0.8571, 0.3798], ["H", "2i", 0.4668, 0.9903, 0.1284], ["H", "2i", 0.4934, 0.6733, 0.2], ["Cu", "2i", 0.3583, 0.5341, 0.4678], ["C", "2i", 0.0405, 0.4878, 0.2955], ["C", "2i", 0.0361, 0.6598, 0.9229], ["C", "2i", 0.0734, 0.5595, 0.8158], ["C", "2i", 0.0978, 0.8145, 0.1519], ["C", "2i", 0.1402, 0.7118, 0.0485], ["C", "2i", 0.1587, 0.921, 0.687], ["C", "2i", 0.1979, 0.3338, 0.1974], ["C", "2i", 0.198, 0.8677, 0.2703], ["C", "2i", 0.2298, 0.8013, 0.6225], ["C", "2i", 0.284, 0.6614, 0.0674], ["C", "2i", 0.3417, 0.818, 0.2874], ["C", "2i", 0.3487, 0.1237, 0.0597], ["C", "2i", 0.3838, 0.7143, 0.1856], ["C", "2i", 0.4968, 0.0552, 0.0643], ["S", "2i", 0.3696, 0.2622, 0.2161], ["I", "2i", 0.2949, 0.3095, 0.5638]], "relaxed_in": "r²SCAN+rVV10", "starting_structure": "a measured one from the Crystallography Open Database"}, "ground_state": {"method": "r²SCAN+rVV10", "program": "dft", "energy_above_hull_meV_per_atom": 207, "band_gap_eV": 1.46, "band_gap_with_spin_orbit_eV": 1.42, "magnetic_order": "none"}, "notes_on_the_results": {"notes": ["The remaining notes are on the crystal's structure and ground state.", "Its volume ends 5% smaller than in the measured structure from which it began. The calculation leaves out thermal and zero-point expansion."]}, "run_times": {"this_property": ["HSE06 single point with band energies (68 atoms, 12 k-points, bands at 6 k-points): 38 s on 32 vCPUs (AMD EPYC).", "HSE06 single point with band energies (68 atoms, 6 k-points, bands at 1 k-point): 25 s on 16 vCPUs (AMD EPYC).", "HSE06+SOC single point with band energies (68 atoms, 6 k-points, bands at 1 k-point): 1.7 min on 32 vCPUs (AMD EPYC).", "Together these used 80 vCPU-minutes."]}}